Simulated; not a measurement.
{"formula": "Ba2Ag3Sb5", "space_group": "C2/c", "property": "orbital make-up of the electronic states", "method": {"name": "r²SCAN+rVV10, with Löwdin's projections of the states", "program": "our DFT code", "known_error": "In our tests on 61 crystals, our DFT code and VASP agreed within 0.05 eV on a centre and 1 point on a share nine times in ten, but another choice of orbitals often changes a share by 10 to 60% of itself, and typically moves a centre by 0.1 eV, or by 0.3 for an early metal's d and 0.7 for a metal's p."}, "notes": ["Our DFT code projects the states on free atoms' orbitals, made orthogonal by Löwdin's method, and our own script averages over energy, so counts and shares are approximate.", "A shell's centre is the mean energy of the middle 80% of its filled states, over all its element's atoms, and its marks are the means around their 10% and 90% points. Its count includes its share of the bonds, so a formally empty shell has one too.", "Energies are from the Fermi level, and states are counted down to −12 eV, or −17 for Ba 5p, Sb 5s and Sb 5p. A shell may have gaps between its marks, so its centre is a mean and needn't be a level. Weight in a distant band can pull a mark far out, and the centre too.", "Densities of states are of both spins, and are converged to about 5%, except beside narrow peaks and in dips. Those at the Fermi level are averaged over about 0.1 eV, so beside a steep edge they take in its tail.", "The rest of the states lies in shells that aren't named, such as most elements' outer s, or in no orbital, as between the atoms. Most metals' empty p shells aren't projected on, so their neighbours' counts and shares take in part of that weight.", "The empty d shell of Ba is projected on for the shares, and not for the counts.", "The d shell of Ba is wide enough to take in part of the neighbours' states, so its weight at the Fermi level can be too high.", "These states are calculated without spin–orbit coupling, which would split Ba 5p and Sb 5p."], "structure": {"cell": {"a": 12.945, "b": 14.52, "c": 7.258, "beta": 122.66}, "sites": [["Ba", "8f", 0.2393, 0.1283, 0.2543], ["Ag", "4e", 0, 0.0194, 0.25], ["Ag", "8f", 0.1244, 0.3782, 0.0948], ["Sb", "4e", 0, 0.2796, 0.25], ["Sb", "4e", 0, 0.4889, 0.25], ["Sb", "4e", 0, 0.7518, 0.25], ["Sb", "8f", 0.1265, 0.11, 0.652]], "relaxed_in": "r²SCAN+rVV10", "starting_structure": "a calculated one from the Alexandria database"}, "values": {"filled_shells": {"Ba 5p": {"electrons_per_atom": 6.0, "centre_eV": -14.11, "lower_mark_eV": -14.2, "upper_mark_eV": -13.9}, "Ag 4d": {"electrons_per_atom": 9.8, "centre_eV": -5.14, "lower_mark_eV": -5.7, "upper_mark_eV": -4.0}, "Sb 5s": {"electrons_per_atom": 1.8, "centre_eV": -9.34, "lower_mark_eV": -11.2, "upper_mark_eV": -4.1}, "Sb 5p": {"electrons_per_atom": 3.8, "centre_eV": -2.85, "lower_mark_eV": -6.3, "upper_mark_eV": -0.6}}, "states_at_the_fermi_level_per_eV_per_atom": 0.37, "mean_states_per_eV_per_atom_in_ranges_from_the_fermi_level": {"−1.5 to 0 eV": 0.45, "−0.3 to 0 eV": 0.41, "0 to 0.3 eV": 0.33, "0 to 1.5 eV": 0.34}, "shares_at_the_fermi_level_percent": {"Sb 5p": 68, "Ba 5d": 13, "Ag 4d": 7, "Sb 5s": 4, "the rest": 8}, "states_at_the_fermi_level_per_eV_per_atom_of_its_element": {"Ba 5d": 0.24, "Ag 4d": 0.085, "Sb 5s": 0.032, "Sb 5p": 0.51}}, "ground_state": {"method": "r²SCAN+rVV10", "program": "our DFT code", "energy_above_hull_meV_per_atom": 96, "magnetic_order": "none"}, "notes_on_the_results": {"notes": ["Within 1.5 eV of the Fermi level the density of states, per eV and atom and averaged over about 0.1 eV, is highest (0.52) at −0.50 eV. Within 1.5 eV of the Fermi level it is lowest (0.16) at +0.45 eV."]}, "run_times": {"this_property": ["Our DFT code, r²SCAN+rVV10 single point with density of states, 2 runs (20 atoms, 96 k-points, 704-point k-mesh for the density of states): 92 s to 3.0 min each on 16 vCPUs.", "Of these, the runs added for the analysis of the shells (methods run: r²SCAN+rVV10) used 25 vCPU-minutes.", "Of these, the runs added for the analysis of the Fermi level (methods run: r²SCAN+rVV10) used 48 vCPU-minutes.", "A calculation may also rest on runs that weren't added for it."]}}